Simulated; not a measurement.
{"formula": "RbLiF2", "space_group": "C2/c", "property": "orbital make-up of the electronic states", "method": {"name": "r²SCAN, with Löwdin's projections of the states", "program": "our DFT code", "known_error": "In our tests on 61 crystals, our DFT code and VASP agreed within 0.05 eV on a centre and 1 point on a share nine times in ten, but another choice of orbitals often changes a share by 10 to 60% of itself, and typically moves a centre by 0.1 eV, or by 0.3 for an early metal's d and 0.7 for a metal's p."}, "notes": ["Our DFT code projects the states on free atoms' orbitals, made orthogonal by Löwdin's method, and our own script averages over energy, so counts and shares are approximate.", "A shell's centre is the mean energy of the middle 80% of its filled states, over all its element's atoms, and its marks are the means around their 10% and 90% points. Its count includes its share of the bonds, so a formally empty shell has one too.", "What a shell has below the lowest energy that is counted, as in the 2s bands of N, O and F, is left out, so its count can be short.", "Energies are from the valence-band top, and states are counted down to −12 eV, or −17 for Rb 4p. A shell may have gaps between its marks, so its centre is a mean and needn't be a level. Weight in a distant band can pull a mark far out, and the centre too.", "The shares of the highest filled and the lowest empty state are means over any states that are degenerate with them. Those within 0.3 eV can differ, since a flatter band nearby can outweigh that state.", "These states are calculated without spin–orbit coupling, which would split Rb 4p.", "The remaining notes are on the crystal's structure and ground state.", "The gap of a halide in r²SCAN is typically 25 to 35% too narrow, by our tests."], "caution": "Some of these results are doubtful; see the notes after them.", "values": {"filled_shells": {"Rb 4p": {"electrons_per_atom": 6.0, "centre_eV": -7.18, "lower_mark_eV": -7.5, "upper_mark_eV": -6.9}, "F 2p": {"electrons_per_atom": 5.9, "centre_eV": -0.61, "lower_mark_eV": -1.3, "upper_mark_eV": -0.1}}, "shares_within_0.3_eV_of_the_valence_band_top_percent": {"F 2p": 98, "the rest": 2}, "shares_within_0.3_eV_of_the_conduction_band_bottom_percent": {"F 2p": 1, "the rest": 99}, "shares_of_the_highest_filled_state_percent": {"F 2p": 99, "the rest": 1}, "shares_of_the_lowest_empty_state_percent": {"the rest": 100}}, "structure": {"cell": {"a": 5.784, "b": 11.101, "c": 7.797, "beta": 96.1}, "sites": [["Rb", "8f", 0.2322, 0.0909, 0.4319], ["Li", "8f", 0.2429, 0.1982, 0.8608], ["F", "4e", 0, 0.3139, 0.25], ["F", "4e", 0, 0.8862, 0.25], ["F", "8f", 0.2096, 0.3607, 0.9159]], "relaxed_in": "r²SCAN", "starting_structure": "a calculated one from the Materials Project"}, "ground_state": {"method": "r²SCAN", "program": "our DFT code", "energy_above_hull_meV_per_atom": 4, "magnetic_order": "none"}, "notes_on_the_results": {"notes": ["The highest energy at which Rb 4p holds most of the states is −6.82 eV, and the next band begins 5.35 eV above that.", "The rest of the states lies in shells that aren't named, such as most elements' outer s, or in no orbital, as between the atoms. At the conduction-band bottom it is so large that the named shells are a poor description. Most metals' empty p shells aren't projected on, so their neighbours' counts and shares take in part of that weight."]}, "run_times": {"this_property": ["Our DFT code, r²SCAN single point with density of states (16 atoms, 100 k-points, 847-point k-mesh for the density of states): 23 s on 16 vCPUs (AMD EPYC)."]}}